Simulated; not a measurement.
{"formula": "C6H9F6NdO9", "space_group": "P-1", "property": "orbital make-up of the electronic states", "method": {"name": "r²SCAN+rVV10, with Löwdin's projections of the states", "program": "our DFT code", "known_error": "In our tests on 61 crystals, our DFT code and VASP agreed within 0.05 eV on a centre and 1 point on a share nine times in ten, but another choice of orbitals often changes a share by 10 to 60% of itself, and typically moves a centre by 0.1 eV, or by 0.3 for an early metal's d and 0.7 for a metal's p."}, "notes": ["Our DFT code projects the states on free atoms' orbitals, made orthogonal by Löwdin's method, and our own script averages over energy, so counts and shares are approximate.", "A shell's centre is the mean energy of the middle 80% of its filled states, over all its element's atoms, and its marks are the means around their 10% and 90% points. Its count includes its share of the bonds, so a formally empty shell has one too.", "What a shell has below the lowest energy that is counted, as in the 2s bands of N, O and F, is left out, so its count can be short.", "Energies are from the valence-band top, and states are counted down to −12 eV. A shell may have gaps between its marks, so its centre is a mean and needn't be a level. Weight in a distant band can pull a mark far out, and the centre too.", "The shares of the highest filled and the lowest empty state are means over any states that are degenerate with them. Those within 0.3 eV can differ, since a flatter band nearby can outweigh that state.", "The rest of the states lies in shells that aren't named, such as most elements' outer s, or in no orbital, as between the atoms. Most metals' empty p shells aren't projected on, so their neighbours' counts and shares take in part of that weight.", "The d shell of Nd is wide enough to take in part of the neighbours' states, so its weight in the filled states can be too high.", "The remaining notes are on the crystal's structure and ground state.", "Nd is calculated as trivalent, with its 4f electrons held in the core, so their moment and levels are left out. Its PAW file is pslibrary's, regenerated with an added f projector that was set by agreement with VASP.", "The gap in r²SCAN+rVV10 is usually too narrow, but the 4f levels that are left out, above all Pr's and Tb's, can really lie inside a wide gap, and make the real one narrower still."], "structure": {"cell": {"a": 8.286, "b": 9.267, "c": 9.291, "alpha": 66.4, "beta": 79.78, "gamma": 77.2}, "sites": [["Nd", "2i", 0.0251, 0.2421, 0.4548], ["H", "2i", 0.0648, 0.5119, 0.1396], ["H", "2i", 0.12, 0.5026, 0.8479], ["H", "2i", 0.2067, 0.1788, 0.7401], ["H", "2i", 0.0867, 0.3384, 0.7297], ["H", "2i", 0.2675, 0.382, 0.0553], ["H", "2i", 0.3125, 0.5542, 0.9606], ["H", "2i", 0.377, 0.9162, 0.1346], ["H", "2i", 0.4398, 0.5442, 0.666], ["H", "2i", 0.4409, 0.1626, 0.3631], ["C", "2i", 0.175, 0.0657, 0.2248], ["C", "2i", 0.2677, 0.0065, 0.0949], ["C", "2i", 0.287, 0.5073, 0.3883], ["C", "2i", 0.288, 0.887, 0.64], ["C", "2i", 0.4487, 0.8456, 0.7186], ["C", "2i", 0.4573, 0.5563, 0.3125], ["O", "2i", 0.0358, 0.5018, 0.7849], ["O", "2i", 0.1086, 0.2485, 0.6943], ["O", "2i", 0.0962, 0.9718, 0.3381], ["O", "2i", 0.1857, 0.2027, 0.2131], ["O", "2i", 0.193, 0.586, 0.4613], ["O", "2i", 0.2113, 0.7765, 0.6638], ["O", "2i", 0.2234, 0.4926, 0.9937], ["O", "2i", 0.2556, 0.0315, 0.5534], ["O", "2i", 0.258, 0.3924, 0.3646], ["F", "2i", 0.1642, 0.9447, 0.0457], ["F", "2i", 0.318, 0.1328, 0.9676], ["F", "2i", 0.4561, 0.7039, 0.846], ["F", "2i", 0.4471, 0.631, 0.1531], ["F", "2i", 0.4532, 0.9608, 0.774], ["F", "2i", 0.4923, 0.6653, 0.362]], "relaxed_in": "r²SCAN+rVV10", "starting_structure": "a measured one from the Crystallography Open Database"}, "values": {"filled_shells": {"Nd 5d": {"electrons_per_atom": 1.1, "centre_eV": -3.66, "lower_mark_eV": -7.0, "upper_mark_eV": -0.6}, "H 1s": {"electrons_per_atom": 0.4, "centre_eV": -5.84, "lower_mark_eV": -7.9, "upper_mark_eV": -2.2}, "C 2p": {"electrons_per_atom": 1.8, "centre_eV": -5.98, "lower_mark_eV": -8.4, "upper_mark_eV": -1.7}, "O 2p": {"electrons_per_atom": 4.8, "centre_eV": -2.96, "lower_mark_eV": -6.9, "upper_mark_eV": -0.4}, "F 2p": {"electrons_per_atom": 5.2, "centre_eV": -4.6, "lower_mark_eV": -7.7, "upper_mark_eV": -2.6}}, "shares_within_0.3_eV_of_the_valence_band_top_percent": {"O 2p": 73, "C 2p": 11, "F 2p": 9, "H 1s": 2, "Nd 5d": 1, "the rest": 4}, "shares_within_0.3_eV_of_the_conduction_band_bottom_percent": {"C 2p": 48, "O 2p": 26, "Nd 5d": 13, "H 1s": 4, "F 2p": 3, "the rest": 6}, "shares_of_the_highest_filled_state_percent": {"O 2p": 70, "C 2p": 13, "F 2p": 10, "H 1s": 2, "Nd 5d": 1, "the rest": 4}, "shares_of_the_lowest_empty_state_percent": {"C 2p": 48, "O 2p": 24, "Nd 5d": 13, "H 1s": 5, "F 2p": 3, "the rest": 7}}, "ground_state": {"method": "r²SCAN+rVV10", "program": "our DFT code", "energy_above_hull_meV_per_atom": 231, "magnetic_order_without_4f_moments": "none"}, "notes_on_the_results": {"notes": ["The remaining notes are on the crystal's structure and ground state.", "Its volume ends 8% smaller than in the measured structure from which it began. The calculation leaves out thermal and zero-point expansion."]}, "run_times": {"this_property": ["Our DFT code, r²SCAN+rVV10 single point with density of states (62 atoms, 3×3×3 k-mesh, 7×7×7 k-mesh for the density of states): 3.9 min on 16 vCPUs (AMD EPYC)."]}}